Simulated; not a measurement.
{"formula": "Bi2TeS2", "space_group": "R3m", "property": "point defect", "of": {"defect": "Te on S's site", "site": ["S", "3a", 0, 0, 0.829]}, "method": {"name": "r²SCAN+rVV10 supercell at one k-point, searched from several starting structures in PBEsol, corrected for its size, and set against HSE06's band edges", "program": "VASP 6.6.1, with our DFT code for the band edges and the permittivity, and pydefect 0.10.1 for the correction", "known_error": "This sort of defect wasn't checked systematically, but donors' levels deeper than 0.1 eV were 0.4 eV from measured ones on average, and anion vacancies' 0.6 eV; formation energies were 0.5 eV off for Schottky and Frenkel pairs, nearly all in halides, and a like calculation of neutral oxygen vacancies was 0.8 eV off."}, "notes": ["Charges from +2 to −2 were calculated, in a supercell of 50 atoms whose images lie 10.9 Å apart. There, at one mean-value k-point, away from Γ, VASP relaxed 17 defect structures with PBEsol, and then, with r²SCAN+rVV10, the best at each charge that the defect held. A relaxation stops, often at its first step in the second functional, once it is predicted to gain under 4 meV more in the first or 8 meV in the second, and that gain is counted. One that runs out of steps may have up to 50 meV left. The size correction (after Kumagai and Oba) uses a static permittivity of 14 to 89 by axis. Of two sites it is on the one that is lowest at a charge of 0, by 0.44 eV in PBEsol. Its other charges were started only there, and on another site its levels may differ.", "An electron that might trap itself beside it wasn't sought. Only the nearest neighbours are listed, so longer bonds may be left out.", "The remaining notes are on the crystal's structure and ground state.", "The ground state's two gaps alone don't show whether spin–orbit coupling has inverted the bands.", "Without spin–orbit coupling, the gap in r²SCAN+rVV10 of a compound of Pb, Bi or Po can be far wider than the real one, as it is in PbTe and Bi₂Te₃.", "With spin–orbit coupling a gap in r²SCAN+rVV10 is usually too narrow, unless the bands are inverted, so it needn't be nearer the real one than the gap without."], "caution": "Some of these results are doubtful; see the notes after them.", "values": {"host_band_gap_eV": 1.16, "stable_charges": [2, 0], "transition_levels": [{"charges": "+2/0", "above_valence_band_eV": 0.23, "below_conduction_band_eV": 0.92}], "formation_energy_with_fermi_level_at_valence_band_top_eV": {"+2": -0.38, "+1": 0.13, "0": 0.08}, "formation_energy_with_fermi_level_in_mid_gap_eV": 0.08, "growth_for_these_energies": {"favours_the_defect": "most", "chemical_potentials_from_elements_at_0_K_eV": {"Te": 0.0, "S": -0.29}, "in_equilibrium_with": ["the phases into which the crystal would decompose, in its place", "solid Bi₂S₃ from the Materials Project", "solid Bi₂Te₂S from the Materials Project"]}, "capture_of_a_carrier": {"charge_before": 2, "captures": "electron", "zero_phonon_line_eV": 0.64, "relaxation_energy_eV": 0.52, "mean_phonon_energy_meV": 17, "huang_rhys_factor": 29.9, "classical_barrier_to_nonradiative_capture_eV": 0.01, "emission_peak_if_radiative_eV": null, "emission_width_at_300_K_eV": null}}, "structure": {"cell": {"a": 4.135, "c": 29.173}, "sites": [["Bi", "3a", 0, 0, 0], ["Bi", "3a", 0, 0, 0.2097], ["Te", "3a", 0, 0, 0.3957], ["S", "3a", 0, 0, 0.6035], ["S", "3a", 0, 0, 0.829]], "relaxed_in": "r²SCAN+rVV10", "starting_structure": "a calculated one, made by putting other elements into a structure from the Materials Project or the Crystallography Open Database and relaxing it with the learned potential PET-OMat"}, "ground_state": {"method": "r²SCAN+rVV10", "program": "our DFT code", "energy_above_hull_meV_per_atom": 21, "magnetic_order": "none"}, "notes_on_the_results": {"notes": ["Aligned by the mean electrostatic potential, HSE06's valence-band top lies 0.18 eV below r²SCAN+rVV10's, and its conduction-band bottom 0.06 eV above r²SCAN+rVV10's, whose gap is 0.92 eV with the supercell's settings. These values leave out spin–orbit coupling, which narrows the ground state's gap by 0.73 eV. Unless it is said below, a deep level stays put while those edges move, so its depth changes by that edge's shift.", "The level (+2/0) takes more than one electron at once (negative U), and there the charge +1 lies 0.29 eV higher.", "At a charge of 0, it has 3 Bi at 3.01 to 3.04 Å and 3 Te at 3.59 Å, where S had 3 Bi at 2.76 Å and 3 Te at 3.77 Å, and lies 0.3 Å off the site. At a charge of +2, it has 1 Te at 2.81 Å and 2 Bi at 3.11 Å, where S had 3 Bi at 2.76 Å (of which 1 Bi is now 3.52 Å away), and lies 0.7 Å off the site.", "These energies put the crystal 21 meV per atom above its competing phases of other formulas, which is within the functional's error, so it is taken as level with them, which narrows the chemical potentials' range or fixes them.", "At a charge of +2 the defect can capture an electron from the conduction-band bottom, which frees 0.64 eV. The atoms then move, by 6.8 amu^½ Å in mass-weighted distance, and give 0.52 eV to phonons, so the emission peaks at 0.12 eV. Of that relaxation, 0.08 eV is the correction for the cell's size, mostly for the ions' polarisation beyond it. The motion and its forces are only those within the cell. By the forces that set off that motion, the phonons' mean energy is 17 meV, and so the Huang–Rhys factor is 30. That makes the band 0.22 eV wide at half its height in the cold, and 0.39 eV at 300 K. The two states' parabolas cross 0.01 eV up, which is the classical barrier to capture without light. Any error in HSE06's gap passes into these energies. This capture is at the level (+2/+1), 0.52 eV above the valence-band top and 0.64 eV below the conduction-band bottom. That isn't among the levels above, since the state at a charge of +1 misses being stable by 0.29 eV where it comes nearest. In that state, with one unpaired electron and 33% of the atoms' spin on two Te, it has 3 Bi at 3.04 to 3.09 Å and 3 Te at 3.44 to 3.58 Å, where S had 3 Bi at 2.76 Å and 1 Te at 3.77 Å, and lies 0.4 Å off the site. Stiff modes rule the phonons' mean energy, so the Huang–Rhys factor is a lower bound. By these energies so much of what the capture frees goes to phonons that it would hardly give light, so its peak and width are only for information. In our tests in GaN, this method's emission peaks were 0.15 to 0.9 eV too low.", "That near the valence-band top, and at so high a charge, (+2/0) may not lie in the gap at all, given the error of the correction for the cell's size.", "With the Fermi level less than 0.19 eV above the valence-band top its energy is below zero, so it would form until it had pushed the Fermi level back."]}, "run_times": {"this_property": ["Our DFT code, r²SCAN single point, 2 runs (5 atoms): 4 s (100 k-points) and 9 s (338 k-points) on 4 vCPUs.", "Our DFT code, r²SCAN single point with band energies, 3 runs (5 atoms): from 5 s (200 k-points, bands at 7 k-points) to 20 s (200 k-points, bands at 104 k-points) on 4 vCPUs (Intel Xeon), summing to 31 s.", "Our DFT code, HSE06 single point with band energies (5 atoms, 121 k-points, bands at 4 k-points): 70 s on 16 vCPUs (Intel Xeon).", "Our DFT code, r²SCAN DFPT Γ-point phonons, permittivity and Born charges with their ground state (5 atoms, 200 k-points, 675-point k-mesh for the density and further k-points of its own for the field's response): 1.7 min on 4 vCPUs (AMD EPYC).", "pydefect, finite-size charge corrections, 17 runs: 2 to 4 s each on 4 vCPUs (AMD EPYC), summing to 48 s.", "Its runs, timed or not, include those on the perfect crystal, and any on an element, but not those behind its hull of competing phases."]}}